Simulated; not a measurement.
{"formula": "SrPtGe", "space_group": "P2_13", "property": "pair of antisites", "of": {"defect": "Ge and Pt on each other's sites", "charge": 0}, "method": {"name": "r²SCAN supercell, relaxed in a fixed cell", "program": "dft", "known_error": "It wasn't checked against measurement; in our tests larger cells changed it by up to 0.52 eV, and may change it by more where the two atoms aren't neighbours or leave their sites."}, "notes": ["Two nearby atoms of unlike elements, from among Ge, Pt and Sr, were exchanged in a supercell of 48 atoms that repeats every 11.5 Å, and all atoms were relaxed in the fixed cell.", "The values leave out spin–orbit coupling."], "values": {"energy_to_exchange_two_nearby_atoms_eV": 2.0}, "structure": {"cell": {"a": 6.627}, "sites": [["Sr", "4a", 0.1176, 0.1176, 0.1176], ["Pt", "4a", 0.8336, 0.8336, 0.8336], ["Ge", "4a", 0.4156, 0.4156, 0.4156]], "relaxed_in": "r²SCAN", "starting_structure": "a calculated one from the Materials Project"}, "ground_state": {"method": "r²SCAN", "program": "dft", "energy_above_hull_meV_per_atom": 0, "magnetic_order": "none"}, "notes_on_the_results": {"notes": ["The cheapest pair that stays exchanged is Ge–Pt (2.41 Å), whose exchange takes 2.00 eV.", "The mean distance to the atoms that were nearest to each site goes from 2.41 to 2.50 Å with Pt on Ge's site (1 Ge and 2 Pt, which end at 2.35 to 2.59 Å) and from 2.41 to 2.44 Å with Ge on Pt's site (1 Pt and 2 Ge).", "A learned potential (PET-OMat) gave DFT its first guesses, and found no other low minimum by pushing the atoms around this pair, leaving aside any in which it goes back. Also relaxed: Pt–Sr (3.92 Å) from a pushed guess, 2.64 eV higher. Pt–Sr (3.33 Å) and Pt–Sr (3.26 Å) don't count, since on relaxing one of the two atoms goes back to its own site. Further pairs were relaxed only with that potential, which puts Ge–Sr (3.42 Å), Ge–Sr (3.38 Å) and Ge–Sr (3.79 Å) higher, though it can misrank them."]}, "run_times": {"this_property": ["The learned potential PET-OMat, relaxations of a supercell with an antisite pair, 2 runs (48 atoms): 39 s (6 defect positions) and 84 s (1 defect position) on 16 vCPUs (AMD EPYC).", "r²SCAN relaxation in a fixed cell, 6 runs (48 atoms, 3×3×3 k-mesh): from 53 s (4 steps) to 5.5 min (20 steps) on 16 vCPUs (AMD EPYC), summing to 14 min.", "r²SCAN single point, 10 runs (48 atoms): from 54 s (3×3×3 k-mesh, spin-polarised) to 3.9 min (5×5×5 k-mesh) on 16 vCPUs (AMD EPYC), summing to 22 min.", "r²SCAN single point, 2 runs (12 atoms): 9 s (108 k-points) and 26 s (500 k-points) on 4 vCPUs (AMD EPYC).", "Together these used 10 vCPU-hours.", "Its runs, timed or not, include those on the perfect crystal."]}}